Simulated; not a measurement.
{"formula": "Li2CoSi2O6", "space_group": "Fdd2", "property": "relaxed structure and formation energy", "method": {"name": "r²SCAN+U (U = 2.3 eV on Co)", "program": "dft", "known_error": "On oxides and halides with a U in our tests, it missed measured formation enthalpies by 0.03 eV per atom and volumes by 1% on average. Its competing phases and elements may have used any of our builds. Put on one zero, their energies agreed within 0.13 meV per atom in nine of ten, but about one magnetic run in fifty ended in another state."}, "notes": ["A learned potential took the relaxation's first steps, and DFT finished it. No distortion of lower symmetry was looked for, except any that an order of spins or orbitals brings, so the crystal may be unstable against one.", "The hull is built from a list of measured and predicted phases of these elements, in the same method. Most of those were relaxed by a learned potential and then loosely by DFT, which in a few left the potential's cell as it was.", "The energies of the metals with a U, and of O₂, F₂ and Cl₂, each have a shift that is fitted to measured formation enthalpies.", "A label such as O1 counts that element's sites, in the structure's order.", "The formation energy is relative to bcc Li, Co's fitted energy, diamond Si and O₂'s fitted energy.", "Its gap is called direct or indirect in the zone of the magnetic cell, which is twice as large as the crystal's primitive cell and folds its bands.", "In our tests on oxides, the gap in r²SCAN with a U missed measured ones by 0.5 eV on average, and was about as often too wide as too narrow.", "r²SCAN+U can choose the wrong magnetic order, or give one to a crystal that really has none."], "caution": "Some of these results are doubtful; see the notes after them.", "values": {"formation_energy_eV_per_atom": -2.62, "energy_above_hull_meV_per_atom": 11, "band_gap_eV": 4.07, "gap_is_direct": false, "least_direct_gap_eV": 4.09, "density_g_per_cm3": 3.02, "volume_Å3_per_atom": 11.24, "magnetic_order": "antiferromagnetic", "kind_of_order_is_decided_in_this_method": true, "net_moment_μB_per_formula_unit": 0.0, "dimensions_of_bonding": 3, "is_polar": true, "nearest_neighbours_Å": {"Si–O": 1.6, "Li–O": 1.89, "Co–O": 1.95}, "neighbours": {"Li": "4 O (1 at 1.89, 2 at 1.95 and 1 at 2.11 Å) [LiO₄ tetrahedron, uneven bonds, angles 99 to 121°]", "Co": "4 O (2 at 1.95 and 2 at 2.00 Å) [CoO₄ tetrahedron, angles 107 to 115°]", "Si": "4 O (1 at 1.60, 1 at 1.62 and 2 at 1.66 Å) [SiO₄ tetrahedron, angles 103 to 114°]", "O1": "1 Si at 1.60 Å, 1 Li at 1.89 Å and 1 Co at 1.95 Å", "O2": "1 Si at 1.62 Å, 2 Li at 1.95 Å and 1 Co at 2.00 Å", "O3": "2 Si at 1.66 Å (132° apart) and 1 Li at 2.11 Å"}, "shortest_distances_of_other_pairs_Å": {"Li–Co": 2.93, "Li–Li": 3.0, "Si–Si": 3.03, "Li–Si": 3.03, "Co–Si": 3.05}, "lowest_mixture_of_other_formulas": [{"formula": "Li2CoSiO4", "space_group": "Pna2_1", "share_of_atoms": 0.727, "formation_energy_eV_per_atom": -2.447, "structure_is_from": "the Materials Project"}, {"formula": "SiO2", "space_group": "P3_221", "share_of_atoms": 0.273, "formation_energy_eV_per_atom": -3.12, "structure_is_from": "the Materials Project"}], "energy_above_that_mixture_meV_per_atom": 11}, "structure": {"cell": {"a": 7.211, "b": 19.175, "c": 7.156}, "sites": [["Li", "16b", 0.0194, 0.1668, 0], ["Co", "8a", 0, 0, 0.0025], ["Si", "16b", 0.0654, 0.3321, 0.9312], ["O", "16b", 0.0226, 0.2436, 0.3986], ["O", "16b", 0.0249, 0.0843, 0.8396], ["O", "16b", 0.1034, 0.1118, 0.48]], "relaxed_in": "r²SCAN+U (U = 2.3 eV on Co)", "before_relaxation": {"source": "a calculated one from the Materials Project", "space_group": "Fdd2", "cell": {"a": 7.304, "b": 19.437, "c": 7.27}, "sites": [["Li", "16b", 0.0225, 0.1667, 0], ["Co", "8a", 0, 0, 0.0021], ["Si", "16b", 0.0606, 0.332, 0.9336], ["O", "16b", 0.0247, 0.2435, 0.3973], ["O", "16b", 0.0293, 0.0836, 0.8403], ["O", "16b", 0.1098, 0.1132, 0.4846]]}}, "notes_on_the_results": {"notes": ["Through its 4 O, Li shares corners with 2 Li (Li–O–Li 101°), 3 Co and 5 Si. Through its 4 O, Co shares corners with 6 Li and 4 Si. Through its 4 O, Si shares corners with 5 Li, 2 Co and 2 Si (Si–O–Si 132°).", "Learned potentials relaxed some other structures of this formula and put them higher, and DFT didn't calculate them, so one may still be lower.", "Occupations of the d shells' natural orbitals, out of 1 for each spin, with U = 2.3 eV on Co: Co, majority 1.00 × 2, 0.99 × 3 and minority 1.00, 0.99, 0.10 × 2, 0.08.", "The electrons with a U may settle in several states, and this is the lowest that a search found in this cell."]}, "run_times": {"relaxation_and_ground_state": ["The learned potential PET-OMat, first guess at the structure, which DFT may not use (22 atoms): 12 s on 4 vCPUs (AMD EPYC).", "r²SCAN+U single point, 7 runs (22 atoms): from 16 s (48 k-points, light settings) to 55 s (72 k-points, spin-polarised, light settings) on 4 vCPUs (Intel Xeon), summing to 4.3 min.", "r²SCAN+U single point, 8 runs (spin-polarised): from 14 s (44 atoms, 15 k-points, light settings) to 63 s (44 atoms, 72 k-points) on 16 vCPUs (Intel Xeon), summing to 4.1 min.", "r²SCAN+U search for the lowest filling of the orbitals, 2 runs (spin-polarised, light settings): 36 s (44 atoms, 6 k-points) and 45 s (22 atoms, 9 k-points) on 4 vCPUs (Intel Xeon).", "r²SCAN+U relaxation (22 atoms, 48 k-points, spin-polarised, 7 steps): 28 s on 16 vCPUs (Intel Xeon).", "r²SCAN+U single point with band energies, 2 runs (44 atoms, 72 k-points, spin-polarised): 78 s (bands at 21 k-points) and 2.9 min (bands at 69 k-points) on 16 vCPUs (Intel Xeon).", "Together these used 2.7 vCPU-hours."]}}